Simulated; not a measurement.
{"step": "Mo(CH2CHCHCH2)2* → Mo(CH2CHCHCH2)(CH2CHCHCH)* + H*", "face": "Mo(110)", "about": "Part of a network of reactions for the thermal atomic layer deposition of Mo on itself. The slab was cut from the crystal at rev-vdW-DF2's lattice (a = 3.149 Å), and is 6.7 Å thick, with its lowest 50% of atoms held. In rev-vdW-DF2's tests of this slab with Cl, CO and an adatom, a finer k-mesh than the energies' moved an energy of adsorption by up to 0.03 eV (1.5%), a wider cell (where the site was the same) by 0.02 eV (0.8%), and more held layers by 0.02 eV (0.9%), where the percentages are of those energies' mean size. ", "method": "Plane-wave PAW DFT in our DFT code. rev-vdW-DF2 made the structures and vibrations, from starts that learned potentials proposed, and r²SCAN+rVV10, optB88-vdW and RPBE are single points on those structures. optB88-vdW is close kin to rev-vdW-DF2, so their agreement shows little, and RPBE has no dispersion, so it binds large fragments too weakly. A star marks what is adsorbed. Each fragment is alone in its cell on a clean face, where a film that grows is crowded and rough. Energies are electronic, with no zero-point energy unless they say so. The slab is Mo64, with its lowest 32 atoms held, in a cell of 1.12 nm² by 25 Å, with a dipole correction. Its k-mesh is 2×2 shifted for structures and 3×3 for energies, which are extrapolated from a Gaussian smearing of 0.2 eV. Each energy had a search for lower electronic states. rev-vdW-DF2's also tested for a magnet, and the other methods have spin only where it found one. Wavenumbers are with the slab held still, so by the reduced mass the stretch of a bond to one of its atoms is too low, by up to about half where that atom is much the lighter. Reactants and products are each at their lowest found, and apart, from runs that aren't among those timed here. Atoms count as bonded within 1.22 times the sum of their covalent radii plus 0.1 Å, and hollows of different stacking aren't told apart.", "search": "The learned potential PET-MAD began 18 scans and 40 guesses with the bonds half made, and refined the lowest, which it also tried at 24 other places. Another learned potential climbed from 32 copies of the lowest tops. A second search began from a low pose of Mo(CH2CHCHCH2)2* that DFT had relaxed. DFT tried 5 of the lowest paths, and a lower one may exist. Moves between sites and conformers are taken to be faster than the step. One calculator jumped between all these structures, which is the likely cause of any warning on its trajectory's energy.", "known_errors": ["Against 15 barriers of small molecules on Ru, Rh, Ir and NiAl, derived from measurements (three are those of functionals that match molecular beams, one of them RPBE), the mean absolute error was 0.41 eV (46% of the mean size) in rev-vdW-DF2, 0.50 (55%) in r²SCAN+rVV10, 0.35 (39%) in optB88-vdW and 0.16 (18%) in RPBE. On average rev-vdW-DF2 put the 7 from the gas 0.56 eV (77%) too low, the 5 splittings on the surface 0.29 eV (31%) too low and the 3 recombinations 0.28 eV (22%) too high. In rev-vdW-DF2, 29 differences between them of over 0.2 eV (0.87 on average) were 58% off, and 86% had the right sign. So rev-vdW-DF2 missed our pass mark (0.2 eV and 25%, with differences under 50% off and 85% right in sign). RPBE met it. Trends between faces are barely tested. No measured case had a halogen, a precursor or a large ligand, or was on Mo or a silicide.", "In all 26 whole reactions that were checked against tabulated enthalpies (of metal halides, carbonyls and RuO₄), all four methods put the way from the gaseous precursor to the film too far uphill, by a mean 1.6 to 1.9 eV a molecule (47% to 57% of the mean size). Their spread doesn't show this error, and how it's shared among the steps is unknown.", "A random 162 steps were searched again on PET-MAD alone, about three times as hard and from another seed. In rev-vdW-DF2 its top was over 0.1 eV lower (about 14% of a typical barrier) in 24, and that much higher in 11. Only 10 of the lower ones were converged saddles that lead to the products, and those were at most 0.5 eV lower.", "As a test of the program alone, VASP made r²SCAN+rVV10 single points on the same structures for 1099 steps of smaller fragments without spin. Its barriers differed from our DFT code's by a mean 0.004 eV (0.6% of their mean size), and by at most 0.03."], "outcome": "The top is a saddle that was converged on DFT's forces, with a negative curvature along its mode. DFT relaxations from its two sides gave the structures before and after it. Those could stop at 0.05 eV/Å, so either may be a shelf and no true minimum.", "top_above_the_reactants_eV": {"rev-vdW-DF2": 0.58, "r²SCAN+rVV10": 0.63, "optB88-vdW": 0.62, "RPBE": 0.62, "range": "0.05 eV, 8% of their mean size (0.05 eV without RPBE)"}, "reaction_energy_eV": {"rev-vdW-DF2": -0.42, "r²SCAN+rVV10": -0.49, "optB88-vdW": -0.37, "RPBE": -0.44, "range": "0.12 eV, 28% of their mean size (0.12 eV without RPBE)", "signs": "agree"}, "rates": {"about": "By transition-state theory, at kT/h over the highest in free energy of the top and the two sides, with no tunnelling, diffusion or count of equivalent paths. Where two fragments meet, a constant is per site, and is to be multiplied by both coverages. The adsorbate's atoms vibrate harmonically on a rigid slab, with imaginary modes and those under 50 cm⁻¹ raised to that, which understates the entropy of what is loosely bound.", "°C": [200, 300, 400], "forward": {"rev-vdW-DF2_zero_point_change_to_the_top_eV": -0.15, "rev-vdW-DF2_prefactor_over_the_top_at_300_°C_per_s": "1.1e+13", "log10_rate_constant_per_s": {"rev-vdW-DF2": [8.4, 9.3, 9.9], "r²SCAN+rVV10": [7.9, 8.9, 9.6], "optB88-vdW": [8.0, 8.9, 9.6], "RPBE": [8.0, 8.9, 9.6], "range": [0.5, 0.4, 0.3], "range_without_RPBE": [0.5, 0.4, 0.3]}}, "backward": {"rev-vdW-DF2_zero_point_change_to_the_top_eV": -0.04, "rev-vdW-DF2_prefactor_over_the_top_at_300_°C_per_s": "2.5e+13", "log10_rate_constant_per_s": {"rev-vdW-DF2": [3.1, 5.0, 6.3], "r²SCAN+rVV10": [1.9, 3.9, 5.4], "optB88-vdW": [3.2, 5.1, 6.4], "RPBE": [2.4, 4.4, 5.8], "range": [1.3, 1.2, 1.0], "range_without_RPBE": [1.3, 1.2, 1.0]}}}, "in_rev-vdW-DF2": {"apart": {"Mo(CH2CHCHCH2)2*": "Mo to 4 Mo; C to 1 Mo (×4); C to 3 Mo (×2); C to 2 Mo (×2); H to 1 Mo (×2)", "Mo(CH2CHCHCH2)(CH2CHCHCH)*": "Mo to 4 Mo; C to 2 Mo (×2); H to 1 Mo (×3); C to 1 Mo (×3); C to 3 Mo (×2)", "H*": "H to 3 Mo"}, "along_the_path": {"before": {"eV_against_the_top_on_the_structures_mesh": -0.56, "parting_C9–H11_Å": 1.14, "bonded": "Mo to 4 Mo; C to 1 Mo (×4); C to 3 Mo (×2); C to 2 Mo (×2); H to 1 Mo (×2)"}, "top": {"eV_against_the_top_on_the_structures_mesh": 0.0, "parting_C9–H11_Å": 1.62, "bonded": "Mo to 4 Mo; C to 1 Mo (×4); C to 3 Mo (×3); H to 1 Mo (×3); C to 2 Mo"}, "after": {"eV_against_the_top_on_the_structures_mesh": -0.91, "parting_C9–H11_Å": 2.78, "bonded": "Mo to 4 Mo; C to 1 Mo (×4); C to 3 Mo (×3); H to 1 Mo (×2); H to 3 Mo; C to 2 Mo"}}, "at_the_top": {"bonds_to_the_slab_Å": {"Mo1–Mo(s)": [2.42, 2.45, 2.82, 2.85], "C2–Mo(s)": [2.31], "C5–Mo(s)": [2.34, 2.54, 2.55], "H6–Mo(s)": [2.12], "C7–Mo(s)": [2.24], "C9–Mo(s)": [2.21, 2.26, 2.61], "H11–Mo(s)": [1.81], "C12–Mo(s)": [2.31, 2.42], "C15–Mo(s)": [2.16], "C17–Mo(s)": [2.44, 2.5, 2.6], "H18–Mo(s)": [2.14], "C19–Mo(s)": [2.21]}, "own_bonds_Å": {"Mo1–C2": 2.36, "C2–C5": 1.5, "C5–H6": 1.14, "C5–C7": 1.47, "C7–C9": 1.44, "Mo1–C15": 2.49, "C12–C15": 1.49, "C15–C17": 1.48, "C17–C19": 1.47}, "bader_charge_e": -2.36, "bader_charges_e": {"Mo1": 0.28, "C2": -0.37, "C5": -0.28, "C7": -0.16, "C9": -0.47, "C12": -0.35, "C15": -0.29, "C17": -0.28, "C19": -0.26}, "work_function_eV": {"clean": 4.84, "with_it": 3.84}, "d_band_centre_of_the_bonded_atoms_when_clean_eV": -0.21, "largest_move_of_a_slab_atom_Å": 0.17, "wavenumbers_cm-1": "1007i 103 126 135 136 155 196 216 226 242 281 298 322 326 367 392 417 442 453 476 485 532 538 581 636 664 728 750 833 839 903 907 945 947 973 993 1006 1023 1041 1068 1084 1131 1144 1153 1170 1205 1259 1318 1328 1348 1372 1595 2477 2545 2625 2691 2804 2843 2933 2954 2996 3010 3029", "structure_Å": "Mo1 0.00 0.00 1.87; C2 1.81 -1.40 2.43; H3 1.10 -2.04 2.98; H4 2.14 -0.53 3.03; C5 2.98 -2.18 1.93; H6 2.86 -3.31 2.07; C7 4.35 -1.74 2.26; H8 4.46 -0.97 3.04; C9 5.51 -2.38 1.70; H10 6.44 -2.07 2.22; H11 5.91 -3.94 1.80; C12 -3.26 0.98 2.03; H13 -4.10 1.69 2.26; H14 -3.42 0.01 2.51; C15 -1.91 1.54 2.30; H16 -1.36 1.15 3.21; C17 -1.69 2.97 1.97; H18 -2.62 3.60 2.13; C19 -0.44 3.66 2.32; H20 0.32 3.05 2.83; H21 -0.58 4.64 2.80; Mo(s) -1.91 1.26 0.16; Mo(s) -0.97 -1.31 0.04; Mo(s) 0.87 1.29 0.02; Mo(s) 1.77 -1.32 0.12; Mo(s) 2.68 -3.85 0.02; Mo(s) 4.44 -1.21 0.08; Mo(s) 5.43 -3.85 0.06; Mo(s) 7.20 -1.33 0.01; Mo(s) -4.61 1.34 0.05; Mo(s) -2.82 3.89 0.01; Mo(s) -0.06 3.85 0.15"}}, "run_times": ["a search for a fragment's poses with the learned potential PET-MAD (85 atoms): 725 s on 16 vCPUs (AMD EPYC).", "a search for a step's saddles with the learned potential PET-MAD, 2 runs (85 atoms): 718 to 728 s each on 16 vCPUs (AMD EPYC).", "rev-vdW-DF2 search for a saddle and its ends in our DFT code, with the learned potential PET-MAD choosing the steps, 3 runs (85 atoms): 728 to 1,581 s each on 16 vCPUs (AMD EPYC, Intel Xeon).", "rev-vdW-DF2 relaxation of a slab in our DFT code (64 atoms): 29 s on 16 vCPUs (AMD EPYC).", "rev-vdW-DF2 single point on a slab in our DFT code, with a search for lower electronic states, 3 runs (64 to 85 atoms): 20 to 281 s each on 16 vCPUs (AMD EPYC).", "r²SCAN+rVV10 single point on a slab in our DFT code, with a search for lower electronic states, 2 runs (64 to 85 atoms): 166 to 365 s each on 16 vCPUs (AMD EPYC, Intel Xeon).", "optB88-vdW single point on a slab in our DFT code, with a search for lower electronic states, 2 runs (64 to 85 atoms): 41 to 146 s each on 16 vCPUs (AMD EPYC, Intel Xeon).", "RPBE single point on a slab in our DFT code, with a search for lower electronic states, 2 runs (64 to 85 atoms): 44 to 45 s each on 16 vCPUs (AMD EPYC).", "searches for saddles and their ends with a learned potential, and not DFT (85 atoms): 22 s on one shared H100.", "rev-vdW-DF2 force constants of an adsorbate by finite differences in our DFT code, 4 runs (85 atoms): 558 to 1,474 s each on 16 vCPUs (AMD EPYC, Intel Xeon)."]}